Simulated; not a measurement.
{"formula": "CeNpAsO", "space_group": "P2_1", "property": "band gap", "method": {"name": "HSE06, without phonons or spin–orbit coupling", "program": "dft", "known_error": "In our tests HSE06 left no gap in two magnets that are measured to have one of about 1 eV or more."}, "notes": ["The calculation keeps the crystal's symmetry, so it could miss a gap that needs orbitals or charges to order, or atoms to pair.", "The remaining notes are on the crystal's structure and ground state.", "The crystal's relaxation began in space group Pmc2_1 with 8 atoms in the primitive cell, and didn't keep that symmetry.", "r²SCAN leaves the 4f electron of trivalent Ce at the Fermi level, which can make an insulator a metal. A partly filled 4f shell has several states in r²SCAN, and a calculation can end in one that is up to 0.1 eV per atom above the lowest.", "A partly filled 5f shell has several states in r²SCAN, and a calculation can end in one that is up to 0.1 eV per atom above the lowest, with another gap and another ranking of the magnetic orders. In our tests, r²SCAN's volumes for metals with moments on uranium, plutonium or americium ran from 6% too small to 15% too large. An order of the 5f electrons can distort a crystal far more here than it really does: in our tests it strained a cubic one by 3.5%.", "The ground state's moments on neptunium are the spins alone, without the orbital moments that spin–orbit coupling brings. The real moments on neptunium, and their order, may be quite different, and in many such metals they vanish.", "DFT can miss strong correlation in the 5f bands of neptunium, so the real states at the Fermi level may be quite different.", "r²SCAN+rVV10 can give a metal moments that are too large, or that the real one lacks, and can choose the wrong order."], "caution": "The crystal's structure or ground state is in some doubt; see the notes after the results.", "structure": {"cell": {"a": 4.064, "b": 6.104, "c": 7.974, "beta": 104.26}, "sites": [["Ce", "2a", 0.1725, 0, 0.3385], ["Np", "2a", 0.435, 0.934, 0.8873], ["As", "2a", 0.1887, 0.5001, 0.3703], ["O", "2a", 0.4174, 0.575, 0.8364]], "relaxed_in": "r²SCAN+rVV10", "starting_structure": "a calculated one from the Open Quantum Materials Database"}, "values": {"band_gap_eV": 0.0}, "ground_state": {"method": "r²SCAN+rVV10", "program": "dft", "energy_above_hull_meV_per_atom": 163, "band_gap_eV": 0.0, "band_gap_with_spin_orbit_eV": 0.0, "magnetic_order": "ferromagnetic"}, "notes_on_the_results": {"notes": ["It isn't counted as a half-metal in HSE06: the minority spin has a gap of 1.70 eV, but the Fermi level lies at or beyond its upper edge.", "The remaining notes are on the crystal's structure and ground state.", "Relaxing the crystal in its magnetic order failed or led to another order, so its structure is not its own minimum."]}, "run_times": {"this_property": ["HSE06 single point with band energies (8 atoms, 84 k-points, bands at 13 k-points, spin-polarised): 48 min on 16 vCPUs (AMD EPYC).", "PBEsol+U single point, with its SCF unconverged, 2 runs (8 atoms, 16 k-points, spin-polarised): 5.3 to 9.1 min each on 4 vCPUs (Intel Xeon).", "PBEsol+U single point, 3 runs (8 atoms, 16 k-points, spin-polarised): 40 s to 7.4 min each on 4 vCPUs (Intel Xeon), summing to 9.8 min.", "PBEsol+U search for the lowest filling of the orbitals (8 atoms, 16 k-points, spin-polarised, light settings): 6.0 min on 4 vCPUs (Intel Xeon).", "HSE06 single point with band energies, with its SCF unconverged, 2 runs (8 atoms, 84 k-points, bands at 13 k-points, spin-polarised): 3.3 to 5.7 min each on 16 vCPUs (Intel Xeon).", "Together these used 17 vCPU-hours."]}}